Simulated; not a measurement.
{"formula": "Co7Ni5", "space_group": "Pmm2", "property": "plasma frequency and Fermi velocity", "method": {"name": "r²SCAN", "program": "The DFT code and BoltzTraP2 26.3.1", "known_error": "In our tests on 28 metals, its plasma frequencies missed the measured ones by 13% in the median and were mostly too high, most of all in the magnets Fe and FeSn, at 1.7 and 2.6 times the measured."}, "notes": ["BoltzTraP2 interpolated the bands from 280 irreducible k-points. The sums over the Fermi surface are at 300 K, without spin–orbit coupling. The plasma frequency is Drude's, unscreened. All electrons are taken to have one mean free path λ, which isn't calculated. Correlations that make electrons heavier are left out.", "These are the figures of the magnetic order that is given, and can change much with that order.", "The remaining notes are on the crystal's structure and ground state.", "r²SCAN puts the magnetic metals Cr, Fe and Co too low in energy beside many of their compounds, so one that has been made can seem unstable, most of all where that element is among its competing phases.", "r²SCAN can give a metal moments that are too large, or that the real one lacks, and can choose the wrong order."], "structure": {"cell": {"a": 2.459, "b": 7.421, "c": 6.994}, "sites": [["Co", "1a", 0, 0, 0], ["Co", "1a", 0, 0, 0.4977], ["Co", "1d", 0.5, 0.5, 0.7441], ["Co", "2g", 0, 0.3329, 0.4954], ["Co", "2h", 0.5, 0.1659, 0.2463], ["Ni", "1d", 0.5, 0.5, 0.2455], ["Ni", "2g", 0, 0.3333, 0.9958], ["Ni", "2h", 0.5, 0.1663, 0.747]], "relaxed_in": "r²SCAN", "starting_structure": "a calculated one from the Alexandria database"}, "values": {"plasma_frequency_eV": 6.17, "rms_fermi_velocity_1e5_m_per_s": 3.94, "resistivity_times_mean_free_path_1e-16_ohm_m2": 8.01, "lowest_plasma_frequency_eV": 5.71, "highest_plasma_frequency_eV": 6.91, "resistivity_times_mean_free_path_along_best_axis_1e-16_ohm_m2": 5.46, "resistivity_times_mean_free_path_along_worst_axis_1e-16_ohm_m2": 10.7, "spin_polarisation_of_current_percent": 71}, "ground_state": {"method": "r²SCAN", "program": "dft", "energy_above_hull_meV_per_atom": 36, "magnetic_order": "ferromagnetic"}, "notes_on_the_results": {"notes": ["The plasma frequency is 6.91 eV along a, 5.80 along c and 5.71 along b, with a root mean square of 6.17.", "The resistivity times λ is 5.46 × 10⁻¹⁶ Ω m² along a, 10.2 along c and 10.7 along b, with a harmonic mean of 8.01.", "The mean plasma frequency is 5.71 eV for the majority spin and 2.34 eV for the minority spin, which add in squares. In these sums the two spins have 0.13 and 0.86 states per eV and atom, with root-mean-square velocities of 9.95 and 1.61 × 10⁵ m/s. With one relaxation time, the current's spin polarisation is 71%, in favour of the majority spin."]}, "run_times": {"this_property": ["r²SCAN single point with band energies, 4 runs (12 atoms, 700 k-points, spin-polarised): from 48 s (bands at 114 k-points) to 84 s (bands at 280 k-points) on 16 vCPUs (AMD EPYC), summing to 4.5 min.", "BoltzTraP2, band interpolation and Boltzmann transport, 2 runs (12 atoms, 29 bands): 67 s (114 irreducible k-points) and 69 s (280 irreducible k-points) on 4 vCPUs (AMD EPYC).", "Together these used 81 vCPU-minutes."]}}